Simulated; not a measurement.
{"formula": "Mn5As", "space_group": "Cmmm", "property": "relaxed structure and formation energy", "method": {"name": "r²SCAN", "program": "dft", "known_error": "On magnetic metals in our tests, it missed measured formation enthalpies by 0.08 eV per atom and volumes by 2% on average. Its competing phases and elements may have used any of our builds. Put on one zero, their energies agreed within 0.13 meV per atom in nine of ten, but about one magnetic run in fifty ended in another state."}, "notes": ["A learned potential took the relaxation's first steps, and DFT finished it. No distortion of lower symmetry was looked for, except any that an order of spins or orbitals brings, so the crystal may be unstable against one.", "The hull is built from a list of measured and predicted phases of these elements, in the same method. Most of those were relaxed by a learned potential and then loosely by DFT, which in a few left the potential's cell as it was.", "In our tests the cohesive energies of 22 transition metals missed by 0.4 eV per atom on average, and a compound carries its elements' errors in proportion.", "The states at the Fermi level are averaged over about 0.1 eV.", "A label such as Mn1 counts that element's sites, in the structure's order.", "The formation energy is relative to antiferromagnetic δ-Mn (lower in r²SCAN than its usual form) and black As (not its usual form).", "Our list of phases has no other structure of this formula, so none was compared.", "A non-collinear magnetic order, of which none was calculated, may be lower.", "r²SCAN can give a metal moments that are too large, or that the real one lacks, and can choose the wrong order.", "r²SCAN's large moments on Mn made several metals' volumes over 5% too large in our tests."], "caution": "Some of these results are doubtful; see the notes after them.", "structure": {"cell": {"a": 3.931, "b": 11.192, "c": 3.921}, "sites": [["Mn", "2a", 0, 0, 0], ["Mn", "4i", 0, 0.3331, 0], ["Mn", "4j", 0, 0.1681, 0.5], ["As", "2c", 0.5, 0, 0.5]], "relaxed_in": "r²SCAN", "before_relaxation": {"source": "a calculated one from the Alexandria database", "space_group": "Cmmm", "cell": {"a": 3.679, "b": 10.629, "c": 3.659}, "sites": [["Mn", "2a", 0, 0, 0], ["Mn", "4i", 0, 0.3283, 0], ["Mn", "4j", 0, 0.1728, 0.5], ["As", "2c", 0.5, 0, 0.5]]}}, "values": {"formation_energy_eV_per_atom": -0.103, "energy_above_hull_meV_per_atom": 80, "cohesive_energy_eV_per_atom": 3.27, "band_gap_eV": 0.0, "states_at_fermi_level_per_eV_per_atom": 0.55, "unenhanced_sommerfeld_coefficient_mJ_per_K2_per_mol_of_atoms": 1.3, "density_g_per_cm3": 6.73, "volume_Å3_per_atom": 14.38, "magnetic_order": "ferrimagnetic", "kind_of_order_is_decided_in_this_method": false, "net_moment_μB_per_formula_unit": 2.98, "dimensions_of_bonding": 3, "is_polar": false, "nearest_neighbours_Å": {"Mn–Mn": 2.69, "Mn–As": 2.71}, "neighbours": {"Mn1": "8 Mn (4 at 2.71 and 4 at 2.72 Å) and 4 As at 2.78 Å", "Mn2": "10 Mn (2 at 2.69, 4 at 2.71 and 4 at 2.78 Å) and 2 As at 2.71 Å", "Mn3": "10 Mn (4 at 2.69, 2 at 2.72 and 4 at 2.78 Å) and 2 As at 2.72 Å", "As": "12 Mn (4 at 2.71, 4 at 2.72 and 4 at 2.78 Å) [AsMn₁₂ cuboctahedron]"}, "lowest_mixture_of_other_formulas": [{"formula": "Mn3As", "space_group": "Cmcm", "share_of_atoms": 0.667, "formation_energy_eV_per_atom": -0.275, "structure_is_from": "the Materials Project"}, {"formula": "Mn", "share_of_atoms": 0.333}], "energy_above_that_mixture_meV_per_atom": 80}, "notes_on_the_results": {"notes": ["Through its 4 As, Mn1 shares edges with 12 Mn, and corners with 20 Mn (Mn–As–Mn 121 to 180°). Through their 2 As, Mn2 and Mn3 each share edges with 3 Mn, and corners with 16 Mn (Mn–As–Mn 62 to 180°).", "The magnetic order is undecided, since most of the net moment is that of Mn spins, alone or in chains or layers, on which the other spins' couplings largely cancel, and no order was obtained that differs only in that these alternate.", "In its magnetic order, a distortion shifts atoms by up to 0.07 Å, which is averaged out in the structure that is given."]}, "run_times": {"relaxation_and_ground_state": ["The learned potential PET-OMat, first guess at the structure, which DFT may not use (6 atoms): 10 s on 4 vCPUs (Intel Xeon).", "r²SCAN single point, 23 runs (spin-polarised): from 10 s (6 atoms, 144 k-points) to 38 s (6 atoms, 972 k-points) on 4 vCPUs (AMD EPYC), summing to 6.9 min.", "r²SCAN single point, 15 runs (12 atoms, spin-polarised): from 7 s (240 k-points, light settings) to 38 s (270 k-points, light settings) on 16 vCPUs, summing to 3.1 min.", "r²SCAN relaxation, 7 runs (spin-polarised): from 10 s (6 atoms, 450 k-points, 4 steps) to 28 s (12 atoms, 200 k-points, 11 steps) on 16 vCPUs, summing to 2.2 min.", "r²SCAN single point with band energies (6 atoms, 972 k-points, bands at 375 k-points, spin-polarised): 45 s on 16 vCPUs (Intel Xeon).", "Together these used 2.1 vCPU-hours."]}}